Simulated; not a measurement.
{"material": "amorphous SiO₂/largely crystalline HfO₂ with an oxide layer of Lu, at 3.6×10¹⁴ cations/cm²", "family": "thinner and thicker dipole layers between amorphous silica and largely crystalline hafnia", "design": {"dopant": "Lu", "codopant": null, "share": 50, "cations": 4}, "added_cations_1e14_per_cm2": {"Lu": 3.63}, "method": "Learned potentials made this structure. NEP89 quenched the two films, and PET-MAD relaxed them, and then, with every mass set to 25 u, melted the middle of the stack at 5000 K, held it at 3200 K for 4.5 ps, cooled it to 1400 K in 9 ps and then to 100 K, and relaxed it. r²SCAN at 500 eV (PAW, Γ point, dipole correction) then relaxed it for up to 12 steps, towards 0.12 eV/Å. Atoms tagged 0 stayed where the potentials put them, and those tagged 2 moved as one body. The undoped stacks' and crystalline oxides' values were calculated beforehand in the DFT code, with the same PAW files. A threshold shift is the vacuum step of a blank, which is the same stack with a layer of HfO₂, less this stack's. The blank's layer has as many cations as this one. What HSE06 adds to the blank is taken from a blank with eight. No cell was tested for whether bonds still join the silica to the hafnia.", "check_against_measurements": "At this dose the method failed its check. With La, Al and Y, mean shifts from the blank were 0.165 V off, where predicting no shift gives 0.166, though the three came out in the measured order. From the stack with no layer, which wasn't the check's zero, they were 0.05 V off. The measured values were interpolated or scaled from other doses, and the other elements and quantities are unchecked at this one. No measured shift was compared for Lu.", "limits": "There is no silicon channel, gate metal or fixed charge, and the layer was put at the interface by hand. The potentials have no explicit long-range electrostatics. PET-MAD's energies favour large dipoles more than r²SCAN's do, so it probably exaggerates differences between layers. The slab's free faces can set its gap. The melt's height is fixed by an assumed volume for each oxide, which the added thickness mostly repeats.", "note": "This is one small glass. Its step scatters from glass to glass by 0.6 to 1.2 V, depending on the layer, so only the mean of many is a prediction. A state's shares are as the DFT code divides it among the atoms, and another division would give other shares.", "zero_of_the_shifts": "The blank only adds HfO₂ to HfO₂, which should shift nothing, yet its vacuum step lies 0.21 ± 0.05 V from that of the stack with no layer, for an unknown cause. So the zero of these shifts is unsure by about that much, and those from the blank were mostly more negative than the measured ones. This layer's mean shift is negative from the blank and positive from the stack with no layer, so the calculation doesn't show which way it moves a threshold.", "threshold_shift_of_all_cells_V": {"mean": -0.047, "standard_error": 0.087, "cells": 128, "mean_from_the_stack_with_no_layer": 0.166}, "r2SCAN": {"vacuum_step_hafnia_less_silica_eV": -1.993, "slab_gap_eV": 3.701, "highest_filled_state_shares": {"Si": 0.03, "O": 0.93, "Hf": 0.0, "Lu": 0.04}, "lowest_empty_state_shares": {"Si": 0.0, "O": 0.41, "Hf": 0.59, "Lu": 0.0}, "threshold_shift_V": 0.636, "largest_force_left_eV_per_angstrom": 0.104, "dopants": {"Lu": {"effective_coordination_number": 5.25, "oxygen_bond_angstrom": 2.226, "share_of_its_oxygens_on_Si": 0.5, "share_of_its_oxygens_on_Hf": 0.75}}, "Si_O_Si_bridges": 41, "oxygens_on_one_Si": 14, "O_O_bonds": 0}, "structure_from_the_learned_potentials": {"cell_angstrom": [10.5, 10.5, 28.0], "elements": "Si Si O O O O Si Si O Si Si Si O O Si O O O O O Si Si Si O Si Si O O Si Si O Si O O O O O Si Si O O O O O O O O O O O Si O Si O O O Si O O O Si O O O O O O O O Si Si O O O O O O O O Hf Hf O Hf Hf O O Hf O O Hf Hf O O O Hf O O O O O O O Hf O O Hf Hf Hf Hf O O Hf Hf O O O Hf Hf O O O O O O Hf O O Hf Hf O O O O Hf O O Hf O O O Hf O Hf O O O O Lu O Lu O Lu Lu O", "tags": "0101000101110111110101010110000011101111000110111011010110100001100110101222221122222221122112121212111111122221122122211121221212122111112211111111111111", "positions_angstrom": [[0.085, 1.847, 6.366], [1.063, 8.153, 9.445], [5.733, 1.923, 9.028], [0.316, 2.95, 12.448], [9.48, 2.924, 5.735], [9.494, 8.159, 6.306], [8.336, 3.964, 6.362], [8.962, 0.184, 13.708], [6.788, 7.422, 6.076], [0.3, 2.568, 13.997], [4.422, 3.406, 11.356], [5.624, 1.064, 10.47], [6.843, 3.628, 5.787], [0.438, 7.004, 14.774], [4.842, 8.792, 11.052], [2.061, 4.672, 14.421], [6.145, 8.25, 11.901], [7.019, 0.777, 11.217], [8.656, 5.58, 6.257], [9.628, 9.461, 14.559], [0.212, 9.227, 6.657], [10.022, 4.076, 11.535], [4.4, 2.756, 8.634], [8.478, 3.931, 12.01], [8.275, 7.118, 6.738], [8.788, 7.694, 9.717], [1.22, 8.636, 10.963], [4.267, 8.167, 5.295], [3.259, 9.254, 6.045], [3.869, 7.798, 8.413], [1.657, 8.867, 5.934], [5.261, 3.991, 6.048], [1.826, 9.64, 15.013], [8.062, 6.765, 10.81], [2.74, 6.818, 13.128], [4.216, 2.88, 5.423], [5.06, 10.113, 10.13], [2.522, 0.639, 15.163], [7.286, 7.146, 12.149], [3.698, 3.479, 9.9], [1.594, 2.156, 5.817], [10.28, 0.24, 6.17], [2.362, 7.375, 8.841], [4.642, 7.728, 9.838], [9.322, 0.22, 12.126], [8.092, 7.309, 8.358], [8.805, 1.405, 9.623], [3.995, 0.316, 14.606], [5.972, 3.89, 11.261], [3.715, 9.208, 7.615], [6.991, 4.222, 12.475], [8.564, 9.276, 10.089], [5.203, 6.975, 5.974], [3.638, 4.284, 12.431], [8.313, 3.641, 7.942], [7.793, 1.12, 16.713], [8.478, 0.275, 10.723], [0.012, 2.103, 7.968], [10.288, 7.133, 9.584], [4.516, 6.73, 7.414], [3.172, 1.799, 6.094], [5.078, 5.465, 5.348], [3.427, 1.845, 7.705], [0.149, 5.485, 11.887], [10.007, 3.693, 9.963], [3.462, 0.288, 5.538], [4.916, 3.97, 7.66], [3.817, 9.108, 12.217], [4.623, 1.794, 11.556], [9.313, 2.744, 8.836], [3.262, 5.345, 13.621], [0.502, 9.185, 8.276], [9.547, 1.548, 14.381], [4.312, 4.265, 20.893], [1.836, 2.51, 22.65], [4.645, 6.015, 22.704], [9.894, 2.508, 22.705], [1.836, 6.012, 22.651], [5.417, 0.331, 17.429], [0.883, 5.294, 15.874], [3.202, 9.512, 21.177], [7.085, 9.513, 22.649], [5.79, 7.761, 22.279], [0.538, 4.257, 22.28], [4.312, 0.763, 20.893], [1.784, 7.762, 20.692], [0.537, 7.758, 22.279], [8.759, 8.319, 16.695], [0.44, 2.111, 18.271], [0.54, 0.758, 22.28], [8.453, 9.511, 21.177], [4.506, 5.68, 14.598], [3.136, 7.941, 16.747], [9.564, 0.759, 20.892], [4.167, 3.202, 17.431], [7.035, 7.758, 20.692], [5.622, 8.915, 15.432], [1.836, 9.51, 22.65], [0.669, 6.966, 17.28], [7.086, 6.013, 22.652], [1.648, 1.767, 14.411], [5.704, 2.615, 18.686], [6.976, 4.26, 18.542], [7.662, 4.019, 16.696], [5.021, 2.832, 15.748], [2.054, 7.701, 18.476], [1.341, 3.994, 18.677], [3.201, 6.014, 21.178], [5.787, 0.761, 22.28], [4.644, 9.511, 22.704], [7.082, 2.51, 22.649], [7.611, 8.344, 14.991], [0.275, 8.596, 16.011], [9.895, 6.009, 22.702], [1.785, 4.261, 20.694], [3.225, 9.467, 18.971], [8.451, 2.508, 21.178], [8.452, 6.009, 21.177], [4.642, 2.514, 22.705], [2.698, 1.081, 16.742], [2.912, 2.51, 19.031], [0.822, 9.532, 17.829], [9.562, 4.257, 20.893], [8.257, 2.599, 18.984], [3.202, 2.513, 21.177], [7.034, 0.76, 20.693], [10.342, 4.541, 17.542], [5.787, 4.262, 22.281], [1.785, 0.677, 18.501], [7.032, 4.262, 20.694], [8.169, 5.937, 19.048], [1.785, 0.763, 20.692], [9.563, 7.76, 20.89], [7.836, 7.808, 18.439], [5.966, 7.776, 18.086], [2.634, 5.916, 19.095], [7.017, 0.965, 18.527], [7.403, 10.415, 14.068], [4.313, 7.763, 20.891], [9.894, 9.508, 22.704], [4.712, 8.985, 17.314], [2.408, 4.258, 17.021], [6.142, 4.799, 15.407], [8.106, 9.678, 19.068], [10.335, 3.699, 15.093], [6.686, 5.794, 12.785], [7.1, 6.528, 15.49], [3.727, 8.553, 14.158], [8.333, 7.755, 13.208], [0.719, 7.292, 12.536], [6.693, 3.515, 13.895], [5.972, 0.965, 15.297], [9.302, 2.684, 16.805], [5.326, 4.861, 17.456]]}, "structure_after_r2SCAN": {"cell_angstrom": [10.5, 10.5, 28.0], "elements": "Si Si O O O O Si Si O Si Si Si O O Si O O O O O Si Si Si O Si Si O O Si Si O Si O O O O O Si Si O O O O O O O O O O O Si O Si O O O Si O O O Si O O O O O O O O Si Si O O O O O O O O Hf Hf O Hf Hf O O Hf O O Hf Hf O O O Hf O O O O O O O Hf O O Hf Hf Hf Hf O O Hf Hf O O O Hf Hf O O O O O O Hf O O Hf Hf O O O O Hf O O Hf O O O Hf O Hf O O O O Lu O Lu O Lu Lu O", "tags": "0101000101110111110101010110000011101111000110111011010110100001100110101222221122222221122112121212111111122221122122211121221212122111112211111111111111", "positions_angstrom": [[0.085, 1.847, 6.366], [1.08, 8.19, 9.443], [5.733, 1.923, 9.028], [0.565, 3.044, 12.343], [9.48, 2.924, 5.735], [9.494, 8.159, 6.306], [8.336, 3.964, 6.362], [9.163, 0.323, 13.609], [6.788, 7.422, 6.076], [0.567, 2.684, 13.898], [4.521, 3.449, 11.335], [5.69, 1.076, 10.477], [6.843, 3.628, 5.787], [0.559, 7.161, 14.671], [4.863, 8.786, 11.06], [2.278, 4.858, 14.41], [5.962, 7.995, 12.06], [7.085, 0.875, 11.262], [8.656, 5.58, 6.257], [9.792, 9.518, 14.347], [0.212, 9.227, 6.657], [10.097, 4.08, 11.51], [4.4, 2.756, 8.634], [8.606, 3.707, 12.058], [8.275, 7.118, 6.738], [8.735, 7.699, 9.747], [1.308, 8.749, 10.916], [4.267, 8.167, 5.295], [3.259, 9.254, 6.045], [3.869, 7.798, 8.413], [1.657, 8.867, 5.934], [5.261, 3.991, 6.048], [1.954, 9.812, 14.857], [7.932, 6.736, 10.772], [2.789, 6.92, 12.926], [4.216, 2.88, 5.423], [5.282, 10.068, 10.152], [2.718, 0.76, 15.042], [7.289, 7.068, 12.19], [3.748, 3.507, 9.911], [1.594, 2.156, 5.817], [10.28, 0.24, 6.17], [2.362, 7.375, 8.841], [4.635, 7.744, 9.841], [9.46, 0.354, 12.019], [8.092, 7.309, 8.358], [8.766, 1.387, 9.538], [4.235, 0.405, 14.639], [6.089, 3.918, 11.251], [3.715, 9.208, 7.615], [7.13, 4.078, 12.475], [8.503, 9.274, 10.151], [5.203, 6.975, 5.974], [3.807, 4.386, 12.411], [8.313, 3.641, 7.942], [7.915, 1.404, 16.565], [8.502, 0.313, 10.702], [0.012, 2.103, 7.968], [10.27, 7.211, 9.718], [4.516, 6.73, 7.414], [3.172, 1.799, 6.094], [5.078, 5.465, 5.348], [3.427, 1.845, 7.705], [0.042, 5.546, 11.908], [10.022, 3.706, 9.942], [3.462, 0.288, 5.538], [4.916, 3.97, 7.66], [3.842, 9.293, 12.156], [4.697, 1.832, 11.554], [9.313, 2.744, 8.836], [3.395, 5.523, 13.504], [0.502, 9.185, 8.276], [9.858, 1.62, 14.314], [4.452, 4.559, 20.745], [1.976, 2.804, 22.503], [4.785, 6.309, 22.557], [10.034, 2.801, 22.557], [1.976, 6.306, 22.503], [5.55, 0.701, 17.258], [1.006, 5.49, 15.77], [3.342, 9.806, 21.03], [7.224, 9.807, 22.501], [5.93, 8.055, 22.131], [0.678, 4.551, 22.132], [4.452, 1.057, 20.746], [1.924, 8.056, 20.544], [0.677, 8.052, 22.131], [8.905, 8.595, 16.585], [0.571, 2.339, 18.126], [0.68, 1.052, 22.132], [8.593, 9.804, 21.03], [4.659, 6.038, 14.407], [3.289, 8.219, 16.572], [9.704, 1.053, 20.745], [4.32, 3.597, 17.378], [7.175, 8.052, 20.544], [5.806, 9.012, 15.28], [1.976, 9.804, 22.503], [0.872, 7.177, 17.166], [7.226, 6.307, 22.504], [1.959, 1.946, 14.251], [5.865, 2.951, 18.572], [7.18, 4.551, 18.366], [7.789, 4.22, 16.492], [5.03, 3.189, 15.657], [2.27, 7.948, 18.322], [1.415, 4.188, 18.563], [3.341, 6.308, 21.03], [5.927, 1.055, 22.132], [4.784, 9.805, 22.556], [7.222, 2.804, 22.502], [7.762, 8.535, 14.881], [0.435, 8.788, 15.899], [10.035, 6.302, 22.554], [1.924, 4.555, 20.547], [3.351, 9.768, 18.834], [8.591, 2.802, 21.031], [8.592, 6.303, 21.029], [4.782, 2.808, 22.558], [2.793, 1.214, 16.616], [3.04, 2.775, 18.893], [0.945, 9.757, 17.691], [9.702, 4.551, 20.746], [8.412, 2.876, 18.831], [3.342, 2.807, 21.03], [7.174, 1.054, 20.545], [10.43, 4.768, 17.418], [5.927, 4.556, 22.133], [1.92, 0.879, 18.359], [7.172, 4.556, 20.547], [8.276, 6.251, 18.893], [1.925, 1.057, 20.545], [9.703, 8.054, 20.742], [7.904, 8.13, 18.31], [6.038, 8.244, 17.987], [2.889, 6.209, 18.973], [7.134, 1.253, 18.379], [7.606, 10.638, 14.015], [4.453, 8.057, 20.743], [10.034, 9.802, 22.556], [4.836, 9.378, 17.033], [2.509, 4.546, 16.966], [6.292, 5.043, 15.243], [8.25, 9.986, 18.925], [10.554, 3.825, 14.964], [6.977, 5.65, 12.955], [7.276, 6.729, 15.467], [3.92, 8.546, 14.046], [8.367, 7.844, 13.091], [0.707, 7.394, 12.441], [6.749, 3.368, 13.88], [6.168, 1.417, 15.088], [9.457, 2.887, 16.66], [5.526, 5.211, 17.302]]}, "run_times": ["melt and quench of 2 cells with the learned potential PET-MAD, 64 runs (154 atoms): 1,735 to 4,875 s each on 4 vCPUs (AMD EPYC, Intel Xeon).", "r²SCAN relaxation, 128 runs (154 atoms): 93 to 988 s each on 16 vCPUs (AMD EPYC, Intel Xeon).", "HSE06 single point, 4 runs (154 atoms): 385 to 633 s each on 16 vCPUs (AMD EPYC, Intel Xeon)."]}